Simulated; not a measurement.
{"formula": "Y8As3PTe3", "space_group": "R-3m", "property": "orbital make-up of the electronic states", "method": {"name": "r²SCAN+rVV10, with Löwdin's projections of the states", "program": "our DFT code", "known_error": "In our tests on 61 crystals, our DFT code and VASP agreed within 0.05 eV on a centre and 1 point on a share nine times in ten, but another choice of orbitals often changes a share by 10 to 60% of itself, and typically moves a centre by 0.1 eV, or by 0.3 for an early metal's d and 0.7 for a metal's p."}, "notes": ["Our DFT code projects the states on free atoms' orbitals, made orthogonal by Löwdin's method, and our own script averages over energy, so counts and shares are approximate.", "A shell's centre is the mean energy of the middle 80% of its filled states, over all its element's atoms, and its marks are the means around their 10% and 90% points. Its count includes its share of the bonds, so a formally empty shell has one too.", "Energies are from the Fermi level, and states are counted down to −17 eV. A shell may have gaps between its marks, so its centre is a mean and needn't be a level. Weight in a distant band can pull a mark far out, and the centre too.", "Densities of states are of both spins, and are converged to about 5%, except beside narrow peaks and in dips. Those at the Fermi level are averaged over about 0.1 eV, so beside a steep edge they take in its tail.", "The rest of the states lies in shells that aren't named, such as most elements' outer s, or in no orbital, as between the atoms. Most metals' empty p shells aren't projected on, so their neighbours' counts and shares take in part of that weight.", "The d shell of Y is wide enough to take in part of the neighbours' states, so its weight in the filled states and at the Fermi level can be too high.", "These states are calculated without spin–orbit coupling, which would split Te 5p."], "values": {"filled_shells": {"Y 4d": {"electrons_per_atom": 2.1, "centre_eV": null, "lower_mark_eV": null, "upper_mark_eV": -0.3}, "As 4s": {"electrons_per_atom": 1.5, "centre_eV": -11.37, "lower_mark_eV": -11.6, "upper_mark_eV": -11.0}, "As 4p": {"electrons_per_atom": 3.9, "centre_eV": -3.27, "lower_mark_eV": -4.6, "upper_mark_eV": -2.5}, "P 3p": {"electrons_per_atom": 4.0, "centre_eV": -3.27, "lower_mark_eV": -4.5, "upper_mark_eV": -2.7}, "Te 5s": {"electrons_per_atom": 1.6, "centre_eV": -12.53, "lower_mark_eV": -12.8, "upper_mark_eV": -12.0}, "Te 5p": {"electrons_per_atom": 4.5, "centre_eV": -4.16, "lower_mark_eV": -5.3, "upper_mark_eV": -2.8}}, "states_at_the_fermi_level_per_eV_per_atom": 0.45, "mean_states_per_eV_per_atom_in_ranges_from_the_fermi_level": {"−1.5 to 0 eV": 0.27, "−0.3 to 0 eV": 0.41, "0 to 0.3 eV": 0.4, "0 to 1.5 eV": 0.54}, "shares_at_the_fermi_level_percent": {"Y 4d": 86, "Te 5p": 4, "As 4p": 3, "P 3p": 1, "the rest": 6}, "states_at_the_fermi_level_per_eV_per_atom_of_its_element": {"Y 4d": 0.72, "As 4s": 0.003, "As 4p": 0.074, "P 3p": 0.037, "Te 5s": 0.003, "Te 5p": 0.086}}, "structure": {"cell": {"a": 8.269, "c": 20.895}, "sites": [["Y", "6c", 0, 0, 0.239], ["Y", "18h", 0.1651, 0.8349, 0.5733], ["As", "9d", 0.5, 0, 0.5], ["P", "3b", 0, 0, 0.5], ["Te", "9e", 0.5, 0, 0]], "relaxed_in": "r²SCAN+rVV10", "starting_structure": "a calculated one from the Alexandria database"}, "ground_state": {"method": "r²SCAN+rVV10", "program": "our DFT code", "energy_above_hull_meV_per_atom": 66, "magnetic_order": "none"}, "notes_on_the_results": {"notes": ["Part of Y 4d lies far down, among the s bands, which pull its lower mark down to −8.7 eV, and can pull its centre too, which comes out at −2.98 eV, so neither is given as a value.", "Within 1.5 eV of the Fermi level the density of states, per eV and atom and averaged over about 0.1 eV, is highest (0.88) at +1.40 eV. Unaveraged, it is under 0.002, as in a gap or a very light band, from about −1.77 to −1.22 eV."]}, "run_times": {"this_property": ["Our DFT code, r²SCAN+rVV10 single point with density of states (15 atoms, 6×6×6 k-mesh, 10×10×10 k-mesh for the density of states): 45 s on 16 vCPUs (AMD EPYC)."]}}